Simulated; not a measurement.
{"formula": "CaMnTeO6", "space_group": "P-31c", "property": "magnetic ordering temperature, exchange couplings and magnons", "method": {"name": "r²SCAN+U (U = 1.7 eV on Mn) fit to collinear orders' energies, with a classical Monte Carlo", "program": "The DFT code and UppASD 6.0.2", "known_error": "On oxides and fluorides with a U it was mostly too low, and came within a quarter of the measured ordering temperature for 7 of 9 in our first test but only 1 of 11 in a second, where it gave 0.1 to 2 times the measured one, and it was far too high for a ferromagnetic iodide."}, "notes": ["These values belong to the calculated collinear order, which may well not be the real one, and another order would have others.", "The couplings are from the energies of collinear orders, with the relaxed crystal held. 10 runs were made, in cells of up to 36 atoms. The k-meshes have 24 to 48 points.", "The model leaves out anisotropy, which can hold a collinear order against a small gain.", "The Curie–Weiss temperature is much rougher than an ordering temperature, and can have the wrong sign where couplings compete.", "A coupling's neighbours are the number of such pairs that an atom of its first site has, on average.", "With the same couplings, quantum spins S would have mean-field and Curie–Weiss temperatures (S + 1)/S times as large as these classical ones.", "With a U the couplings and magnons may still be too strong. Classical spins order too low, which can hide that in the temperature.", "The values leave out spin–orbit coupling.", "The remaining notes are on the crystal's structure and ground state.", "In our tests on oxides, the gap in r²SCAN with a U missed measured ones by 0.5 eV on average, and was about as often too wide as too narrow.", "r²SCAN+U can choose the wrong magnetic order, or give one to a crystal that really has none."], "caution": "Some of these results are doubtful; see the notes after them.", "values": {"neel_temperature_K": null, "mean_field_temperature_K": null, "curie_weiss_temperature_K": -6.8, "model_keeps_the_order": false, "magnon_bandwidth_meV": null, "mean_spins_with_what_they_induce_μB": {"Mn": 3.0}, "chief_couplings": [{"pair": "Mn–Mn", "distance_Å": 5.05, "neighbours": 6, "spins": "67% opposed", "J_meV": -0.3}, {"pair": "Mn–Mn", "distance_Å": 5.84, "neighbours": 6, "spins": "33% opposed", "J_meV": 0.01}, {"pair": "Mn–Mn", "distance_Å": 7.72, "neighbours": 6, "spins": "opposed", "J_meV": 0.0}]}, "structure": {"cell": {"a": 5.051, "c": 10.109}, "sites": [["Ca", "2b", 0, 0, 0], ["Mn", "2c", "1/3", "2/3", 0.25], ["Te", "2d", "2/3", "1/3", 0.25], ["O", "12i", 0.0032, 0.3733, 0.145]], "relaxed_in": "r²SCAN+U (U = 1.7 eV on Mn)", "starting_structure": "a calculated one from the Alexandria database"}, "ground_state": {"method": "r²SCAN+U", "program": "dft", "energy_above_hull_meV_per_atom": 0, "magnetic_order": "antiferromagnetic"}, "notes_on_the_results": {"notes": ["They are fitted to E = −Σ J e·e over pairs of unit vectors, so a positive J favours parallel spins. There are 3 couplings, out to 7.7 Å, which take in those of longer bonds. The fit misses the energies by 0.00 meV per spin, where those energies span 1.2 meV per spin.", "All of one atom's couplings add up to: Mn +0.61 meV. In such a sum each counts as positive where it favours this order. In the model, parallel spins lie 1.2 meV per spin above this order, with the structure held.", "Cooled in UppASD, the model ends in a spiral or canted state, 0.15 meV per spin below this order. That gain is 33.2% of the cooled state's energy. In that state the Mn–Mn pairs at 5.05 Å that are parallel in this order have a mean cosine of −0.50, and the Mn–Mn pairs at 5.05 Å that are opposed in this order have a mean cosine of −0.50.", "In a classical Monte Carlo (UppASD) the cooled state orders at 1.5 K, against 3.5 K in mean field. Since that state isn't the collinear order that was calculated, neither of its temperatures is given as a value. In two directions or three the order has next to no stiffness against a slow twist, since its couplings are weak there, or cancel. The Monte Carlo's figure then rests on what little holds the order together, and on the shape of the sample that was simulated, so it isn't given as a value. Whether and where the real crystal orders would also depend on quantum fluctuations and on the anisotropy, which is left out."]}, "run_times": {"this_property": ["r²SCAN+U single point, 8 runs (36 atoms, spin-polarised): from 6 s to 31 s (both of those: 24 k-points) on 16 vCPUs (AMD EPYC), summing to 2.0 min.", "r²SCAN+U single point, 2 runs (18 atoms, 48 k-points, spin-polarised): 7 to 11 s each on 4 vCPUs (AMD EPYC).", "UppASD, classical Heisenberg Monte Carlo temperature scan with the model's ground state (4 spins and 36 couplings per cell, supercells of some thousands of spins): 56 s on 16 vCPUs (AMD EPYC).", "Together these used 48 vCPU-minutes."]}}